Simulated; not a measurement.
{"formula": "Fr2NaEuF6", "space_group": "Fm-3m", "property": "refractive index and optical absorption", "method": {"name": "r²SCAN by independent particles, moved to HSE06's gap, without excitons, local fields, phonons or spin–orbit coupling", "program": "dft", "known_error": "We have no test on magnets, and in our tests on 54 other crystals with direct gaps over 1.2 eV, it missed the refractive index measured below the gap by 3% on average."}, "notes": ["Spin–orbit coupling, which is left out, splits a partly filled f shell, and may change the gap and this spectrum markedly.", "The onsets share the error of HSE06's gap. We have no test on trivalent europium, whose empty 4f level may set the gap, and in our tests on three chalcogenides of divalent europium, whose gaps start from 4f levels, HSE06 was 1 to 1.5 eV narrower than the measured gap.", "The remaining notes are on the crystal's structure and ground state.", "Nearly all the compounds of Fr from which the hull is built are copies of like elements' compounds, so a missing competing phase is likelier than usual.", "r²SCAN puts Eu's filled 4f levels too high, which narrows the gap of a compound of divalent Eu or closes it, and its volume can be 5% too small. It also binds trivalent Eu too weakly, by about 0.6 eV for each Eu atom beyond its usual error, in our test against measurement.", "Beside the open 4f shell of trivalent Ce, Eu or Yb, the gap in r²SCAN usually opens at the 4f levels, and was 4 to 8 times too narrow in our tests on five oxides.", "With spin–orbit coupling a gap in r²SCAN is usually too narrow, so it needn't be nearer the real one than the gap without.", "r²SCAN can choose the wrong magnetic order, or give one to a crystal that really has none."], "caution": "Some of these results are doubtful; see the notes after them.", "structure": {"cell": {"a": 9.207}, "sites": [["Fr", "8c", 0.25, 0.25, 0.25], ["Na", "4a", 0, 0, 0], ["Eu", "4b", 0.5, 0.5, 0.5], ["F", "24e", 0.257, 0, 0]], "relaxed_in": "r²SCAN", "starting_structure": "a guess, made by putting other elements into another crystal's structure, with its cell estimated from like compounds, by learned potentials and a fit to DFT's volumes"}, "values": {"refractive_index_at_long_wavelengths": 1.48, "electronic_permittivity": 2.2, "refractive_index_at_589_nm": 1.49, "abbe_number": 120, "onset_of_direct_absorption_at_1_per_μm_eV": 5.22, "onset_above_band_gap_eV": 0.07, "onset_of_direct_absorption_at_10_per_μm_eV": 8.29, "direct_absorption_at_589_nm_per_μm": 0, "efficiency_of_an_ideal_solar_cell_0.5_μm_thick_by_direct_absorption_percent": 0.0}, "ground_state": {"method": "r²SCAN", "program": "dft", "energy_above_hull_meV_per_atom": 0, "magnetic_order": "ferromagnetic", "kind_of_order_is_decided_in_this_method": false}, "notes_on_the_results": {"notes": ["Every transition is moved up by 4.24 eV, which makes the least direct gap 5.19 eV, as in HSE06. The band gap in HSE06 is 5.15 eV, and without phonons nothing is absorbed between the two.", "The transition across r²SCAN's least direct gap, at L, is forbidden or nearly so: its Kane energy 2|p|²/m is under 0.01 eV. No transition at that point up to 3.0 eV higher has a mean Kane energy of 1 eV.", "Some polarisation reaches 1 per μm at 5.21 eV, and each has done so by 6.96 eV. But they don't all reach it at once until 7.36 eV.", "Up to 12 eV, the mean ε₂, smoothed by 0.1 eV, has peaks of 0.46 at 8.4 eV and 0.44 at 11.3 eV.", "The shift exceeds the gap that it corrects, so the strength of the absorption near the edge is uncertain. Where that absorption is strong, the index is uncertain too, even at long wavelengths. In a magnet one shift for all transitions is crude, and those within an ion's own shell, which colour many such crystals, are missing. Its magnetic order, with its orbitals, has less symmetry than the given structure, and so adds to any difference between polarisations. Domains, or warmth, would average that part out. r²SCAN misplaces the f levels of Eu, so the transitions from or to them are unreliable.", "The remaining notes are on the crystal's structure and ground state.", "Its Eu has a moment of about 6 μB, which marks it as trivalent, or nearly so. The real trivalent ion has no moment in its ground state, since its orbital moment, which is left out here, cancels its spin. r²SCAN also puts its one empty majority-spin 4f level at or just above the Fermi level, which closes any real gap or makes it far too narrow.", "The magnetic order is undecided, since the lowest states are too close to rank with confidence.", "A distortion to a lower symmetry strains the crystal by up to 0.5% and shifts atoms by up to 0.02 Å, which is averaged out in the structure that is given."]}, "run_times": {"this_property": ["HSE06 single point with band energies (10 atoms, 50 k-points, bands at 3 k-points, spin-polarised): 23 s on 16 vCPUs (AMD EPYC).", "r²SCAN single point with independent-particle optics, 2 runs (10 atoms, 6×6×6 k-mesh, spin-polarised): 98 s (1 k-point for the optics, 27 empty bands) and 5.6 min (51 empty bands, k·p interpolation between the k-points) on 4 vCPUs.", "Together these used 35 vCPU-minutes."]}}